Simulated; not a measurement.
{"formula": "NdEuCuS3", "space_group": "Pnma", "property": "magnetic ground state among collinear orders", "method": {"name": "r²SCAN", "program": "our DFT code", "known_error": "On compounds whose moments are Eu's in our tests, it told rightly whether a magnet has a net moment or is an antiferromagnet in 40 of 65, gave a net moment to 25 of the 51 antiferromagnets, and gave moments to all 6 that have no magnetic order. Its competing phases and elements may have used any of our builds. Put on one zero, their energies agreed within 0.13 meV per atom in nine of ten, but about one magnetic run in fifty ended in another state."}, "notes": ["The moments are spins alone, and a site's is that within a sphere whose radius is about 0.4 of its atom's shortest bond.", "Nd is calculated as trivalent, with its 4f electrons held in the core, so their moment and levels are left out. Its PAW file is pslibrary's, regenerated with an added f projector that was set by agreement with VASP.", "r²SCAN can make the volume of a compound of divalent Eu 5% too small.", "r²SCAN puts europium's filled 4f states too high, so the real gap may be much wider than r²SCAN's."], "caution": "Some of these results are doubtful; see the notes after them.", "structure": {"cell": {"a": 11.066, "b": 4.037, "c": 11.425}, "sites": [["Nd", "4c", 0.0136, 0.25, 0.1827], ["Eu", "4c", 0.1825, 0.25, 0.5056], ["Cu", "4c", 0.2571, 0.25, 0.7845], ["S", "4c", 0.1173, 0.25, 0.9413], ["S", "4c", 0.2787, 0.25, 0.1925], ["S", "4c", 0.4497, 0.25, 0.8615]], "relaxed_in": "r²SCAN", "starting_structure": "a calculated one from the Materials Project"}, "values": {"magnetic_order_without_the_4f_moments_of_Nd": "antiferromagnetic", "kind_of_order_is_decided_in_this_method": false, "net_moment_without_the_4f_moments_of_Nd_μB_per_formula_unit": 0.0, "site_moments_without_the_4f_moments_of_Nd_μB": {"Eu": [6.8, -6.8]}, "list_of_orders": [{"order": "the ground state's order (spins opposed in none of the Eu–Eu pairs at 4.04 Å, all at 4.52 Å, none at 6.24 Å and all at 7.31 Å)", "energy_meV_per_magnetic_atom": -0.4}, {"order": "parallel spins", "energy_meV_per_magnetic_atom": 0}, {"order": "spins opposed in none of the Eu–Eu pairs at 4.04 Å, none at 4.52 Å, half at 6.24 Å and none at 7.31 Å", "energy_meV_per_magnetic_atom": 0.2}, {"order": "spins opposed in none of the Eu–Eu pairs at 4.04 Å, none at 4.52 Å, half at 6.24 Å and all at 7.31 Å", "energy_meV_per_magnetic_atom": 0.6}, {"order": "spins opposed in all of the Eu–Eu pairs at 4.04 Å, half at 4.52 Å, half at 6.24 Å and half at 7.31 Å", "energy_meV_per_magnetic_atom": 7.0}]}, "ground_state": {"method": "r²SCAN", "program": "our DFT code", "energy_above_hull_meV_per_atom": 0}, "notes_on_the_results": {"notes": ["By their coarse meshes of k-points, the list's energies can be several meV off.", "Learned potentials relaxed some other structures of this formula and put them higher, and DFT didn't calculate them, so one may still be lower.", "The magnetic order is undecided, since the lowest states are too close to rank with confidence. One of them has a net moment of 7.0 μB per formula unit, and the values are for another. Spins are parallel out to 4.04 Å, and opposed in all of the Eu–Eu pairs at 4.52 Å and in none at 6.24 Å. The spins form alternating (011) layers, 1.9 Å apart.", "This is the lowest state found from 11 collinear starts. The list's distances and energies, per Eu, are from rougher runs with fewer k-points, on the structure relaxed from parallel spins. With the full k-points, and relaxed only where that promised a gain, this state lies 0.4 meV per Eu below parallel spins. Relaxing this order promised next to no gain, so its structure is the one to which the parallel start relaxed. The list leaves out further states, from +0.8 up."]}}